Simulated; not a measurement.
{"formula": "WS2", "space_group": "P6_3/mmc", "property": "a dopant's or impurity's charge states, levels and formation energy", "of": {"defect": "Ta on W's site"}, "series": ["Guests on W's site in WS2 (P6_3/mmc)", "Ta on W's site in different crystals"], "results": {"r²SCAN+rVV10": {"method": {"name": "r²SCAN+rVV10 supercell at one k-point, searched from several starting structures in PBEsol, corrected for its size, and set against HSE06's band edges, with the energies of the states that are stable or nearly so from a larger supercell of 114 atoms at four k-points", "program": "VASP 6.6.1 for the supercells and the alignment of the band edges, and our DFT code for the host's permittivities, gap in HSE06 and competing phases, with our own scripts for the search, the relaxations and the size correction", "known_error": "As it's run here, against 33 measured levels of 4d and 5d metals on a site (21 in Si or Ge), this method was 0.18 eV off on average, or 14% of the gap (35% at worst), and mostly too high, where guessing mid-gap is 26% off. Any that it didn't find in the gap (5) count as at its edge. That passed our mark. As it's run here, 16 levels of single donors were 0.12 eV from measured ones on average, or 39% of their mean depth. It gave no value for 4 more, which may be the harder ones. The tests of the method as it's run here weren't blind: the calculation, and our rules for which values count, were refined after results on those cases had been seen, though nothing was fitted to them. With earlier builds and no larger supercell, a blind test missed our pass mark on 20 donors, whose depths were 0.15 eV from measured ones on average (75% of the mean depth). Formation energies were checked only for 8 interstitial 3d metals in Si, and were 0.43 eV (16%) from measured ones on average, and mostly too low.", "formation_energies": "They are VASP's, all lowered by 0.01 eV, which is our DFT code's difference from it on single points at a charge of −1, each with its own elements. That is because VASP's PAW files here are lighter."}, "values": {"host_band_gap_in_HSE06_eV": 1.58, "stable_charges": [0, -1], "transition_levels": [{"charges": "0/-1", "rests_on": "a hydrogen-like model with r²SCAN's band mass", "above_valence_band_eV": 0.09, "below_conduction_band_eV": 1.49, "kind": "shallow acceptor"}], "formation_energy_with_fermi_level_at_valence_band_top_eV": {"0": 0.07, "-1": 0.16}, "formation_energy_with_fermi_level_in_mid_gap_eV": -0.63, "growth_for_these_energies": {"favours_the_defect": "most", "chemical_potentials_from_elements_at_0_K_eV": {"Ta": -3.17, "W": -2.29}, "in_equilibrium_with": ["solid TaS₂ from the Materials Project"]}}, "bader_charges": {"method": "Bader's partition of r²SCAN+rVV10's density in our DFT code, on VASP's structures and spins, in units of e. They are usually much smaller than formal charges.", "by_the_cell's_charge": {"−1": {"guest": 1.8, "atom_that_it_replaces": 1.46, "nearest_neighbours": [{"element": "S", "count": 6, "mean_charge": -0.82, "in_the_perfect_crystal": -0.73}]}}}, "second_code": {"method": "Our DFT code repeated the stable states in r²SCAN+rVV10 as single points on VASP's structures and spins, with its own PAW files and its own energies of the elements. It then searched each for a lower electronic state, with the spin free and the atoms held. The structures, the band edges, any change in a larger supercell and any hydrogen-like estimate are taken from the first calculation, so those aren't checked.", "formation_energy_from_the_elements_in_mid_gap": {"VASP_eV": -1.49, "dft_eV": -1.5, "difference_as_percent": -0.6}, "search_by_charge": {"−1": "It found no state more than 0.05 eV lower."}}}, "HSE06": {"method": {"name": "HSE06 supercell at one k-point, with the atoms relaxed from where r²SCAN+rVV10 left them after a search in PBEsol, and corrected for its size, with r²SCAN+rVV10's changes of energy in a larger supercell of 114 atoms at four k-points", "program": "Our DFT code, after the semilocal runs in VASP 6.6.1, with our own scripts for the search, the relaxations and the size correction", "known_error": "As it's run here, against 33 measured levels of 4d and 5d metals on a site (21 in Si or Ge), this method was 0.12 eV off on average, or 10% of the gap (32% at worst), and mostly too high, where guessing mid-gap is 26% off. Any that it didn't find in the gap (6) count as at its edge. That passed our mark. As it's run here, 19 levels of single donors were 0.10 eV from measured ones on average, or 32% of their mean depth. It gave no value for 1 more, which may be the harder ones. The tests of the method as it's run here weren't blind: the calculation, and our rules for which values count, were refined after results on those cases had been seen, though nothing was fitted to them. With an earlier build of VASP, no larger supercell and the atoms held, a blind test missed our pass mark on 20 donors, whose depths were 0.13 eV from measured ones on average (59% of the mean depth)."}, "values": {"host_band_gap_eV": 1.59, "stable_charges": [0, -1], "transition_levels": [{"charges": "0/-1", "rests_on": "a hydrogen-like model with r²SCAN's band mass", "above_valence_band_eV": 0.09, "below_conduction_band_eV": 1.5, "kind": "shallow acceptor"}]}}, "DD-RSH-CAM": {"method": {"name": "DD-RSH-CAM supercell at one k-point, with the atoms relaxed from where r²SCAN+rVV10 left them after a search in PBEsol, and corrected for its size, with r²SCAN+rVV10's changes of energy in a larger supercell of 114 atoms at four k-points", "program": "Our DFT code, after the semilocal runs in VASP 6.6.1, with our own scripts for the search, the relaxations and the size correction", "known_error": "As it's run here, against 31 measured levels of 4d and 5d metals on a site (21 in Si or Ge), this method was 0.17 eV off on average, or 13% of the gap (32% at worst), and mostly too high, where guessing mid-gap is 25% off. Any that it didn't find in the gap (6) count as at its edge. That passed our mark. It gave no value for 2 more. As it's run here, 20 levels of single donors were 0.15 eV from measured ones on average, or 50% of their mean depth, and mostly too deep. The tests of the method as it's run here weren't blind: the calculation, and our rules for which values count, were refined after results on those cases had been seen, though nothing was fitted to them. With an earlier build of VASP, no larger supercell and the atoms held, a blind test missed our pass mark on 17 donors, whose depths were 0.19 eV from measured ones on average (79% of the mean depth)."}, "values": {"host_band_gap_eV": 1.62, "stable_charges": [0, -1], "transition_levels": [{"charges": "0/-1", "above_valence_band_eV": 0.1, "below_conduction_band_eV": 1.52, "doubt": "Its hole may be widely spread, which in so small a cell makes it too deep"}]}}}, "agreement": "The functionals r²SCAN+rVV10, HSE06 and DD-RSH-CAM agree that this defect can turn negative (an acceptor level), and that it is stable at a charge of 0 and −1. A level counts here however deep it is, and needn't dope the crystal. The one level that can be compared is (0/−1): r²SCAN+rVV10, HSE06 and DD-RSH-CAM put it 6%, 6% and 6% of the way up their gaps, and differ by under 1% of the gap. In r²SCAN+rVV10 and HSE06 it is taken as shallow, with a hydrogen-like model's depth. These results aren't independent: the hybrids start from r²SCAN+rVV10's structures and spins, or from each other's, and try no other charge, and r²SCAN+rVV10 takes HSE06's band edges.", "formation_energy_from_the_elements_in_mid_gap": {"about": "The guest comes from its element at 0 K, and any atom that it replaces returns to its own, so no compound limits their chemical potentials. The Fermi level is in the middle of HSE06's gap, and each method has its own lowest charge there. The elements have r²SCAN's structures and magnetic orders in each method, but for weak moments and moves worth under 0.05 eV, and any change that r²SCAN found in a larger supercell is added in each. Unless it's noted otherwise, the r²SCAN and rev-vdW-DF2 values are VASP's, shifted by our DFT code's difference from it on single points in r²SCAN. The HSE06 value comes from the same code and supercells as its levels, with no dispersion forces. The rev-vdW-DF2 value comes from single points in VASP on r²SCAN's structures and spins, at each charge within 0.5 eV of the lowest in r²SCAN. HSE06's and rev-vdW-DF2's formation energies haven't been checked against measurements. HSE06's value rests on elemental Ta and W, and a hybrid is poorly suited to a metal with partly filled d bands.", "r²SCAN+rVV10": {"program": "VASP, shifted towards our DFT code", "charge": -1, "energy_eV": -1.5}, "HSE06": {"program": "our DFT code", "charge": -1, "energy_eV": -1.65, "by_charge_with_fermi_level_at_valence_band_top_eV": {"−1": -0.85}}, "rev-vdW-DF2": {"program": "VASP, shifted towards our DFT code", "charge": -1, "energy_eV": -1.34}, "agreement": {"on_the_sign": "they agree", "spread_eV": 0.31, "spread_as_percent_of_the_mean_size": 21}}, "explaining_quantities": {"about": "These are for the first supercell, and the charges that came out stable, except those whose energy is only an estimate. Each functional relaxes from the last one's structure, and stops once it's predicted to gain under 8 meV more (16 in r²SCAN, after its first step), so distances may be a few hundredths of an Å off its own minimum, or still the last one's. One k-point can split bonds that should be equal, by as much as 6% for a soft centre in a narrow gap, and so a splitting of that size doesn't show a real distortion. A guest's move off its site may be false too. Orbitals are Kohn–Sham ones at the supercell's one k-point, which misses the band edges, and count from that functional's own valence-band top with no correction for the cell's charge, so they aren't transition levels. The nearest atoms needn't all be bonded.", "host_band_edges_on_r²SCAN+rVV10's_structure_with_the_mean_potentials_aligned": {"r²SCAN+rVV10": {"valence_band_top_eV": 0.0, "conduction_band_bottom_eV": 1.15}, "HSE06": {"valence_band_top_eV": -0.25, "conduction_band_bottom_eV": 1.33}}, "host_static_permittivity_in_r²SCAN_principal_values": [5.4, 13.3, 13.3], "r²SCAN+rVV10": {"moments_and_shares": "within VASP's atomic spheres", "nearest_atoms_of_the_replaced_atom_Å": {"S": [2.4, 2.4, 2.41, 2.41, 2.41, 2.41]}, "by_charge": {"-1": {"no_atom_moved_in_this_functional": true, "nearest_atoms_Å": {"S": [2.43, 2.43, 2.44, 2.44, 2.44, 2.44]}, "guest_off_its_site_Å": 0.02, "largest_move_of_a_host_atom_Å": 0.06, "the_cell's_moment_μB": 0, "highest_filled_orbital": {"eV": -0.01, "percent_on_the_guest": 7}, "lowest_empty_orbital": {"eV": 1.58, "percent_on_the_guest": 0}}}}, "HSE06": {"moments_and_shares": "Hirshfeld's and Voronoi's, in our DFT code", "nearest_atoms_of_the_replaced_atom_Å": {"S": [2.39, 2.39, 2.4, 2.4, 2.4, 2.4]}, "by_charge": {"-1": {"no_atom_moved_in_this_functional": true, "nearest_atoms_Å": {"S": [2.43, 2.43, 2.43, 2.44, 2.44, 2.44]}, "guest_off_its_site_Å": 0.02, "largest_move_of_a_host_atom_Å": 0.06, "the_cell's_moment_μB": 0, "highest_filled_orbital": {"eV": -0.04, "percent_on_the_guest": 6}, "lowest_empty_orbital": {"eV": 2.02, "percent_on_the_guest": 0}}}}, "DD-RSH-CAM": {"moments_and_shares": "Hirshfeld's and Voronoi's, in our DFT code", "nearest_atoms_of_the_replaced_atom_Å": {"S": [2.39, 2.39, 2.4, 2.4, 2.4, 2.4]}, "by_charge": {"0": {"nearest_atoms_Å": {"S": [2.42, 2.42, 2.44, 2.44, 2.44, 2.44]}, "guest_off_its_site_Å": 0.01, "largest_move_of_a_host_atom_Å": 0.04, "the_cell's_moment_μB": 1, "moment_on_the_guest_μB": 0.06, "highest_filled_orbital": {"eV": -0.29, "percent_on_the_guest": 5}, "lowest_empty_orbital": {"eV": 0.22, "percent_on_the_guest": 6}}, "-1": {"nearest_atoms_Å": {"S": [2.43, 2.43, 2.44, 2.44, 2.44, 2.44]}, "guest_off_its_site_Å": 0.02, "largest_move_of_a_host_atom_Å": 0.06, "the_cell's_moment_μB": 0, "highest_filled_orbital": {"eV": -0.04, "percent_on_the_guest": 6}, "lowest_empty_orbital": {"eV": 2.06, "percent_on_the_guest": 0}}}}}, "structure": {"host": {"relaxed_in": "r²SCAN+rVV10", "relaxed_by": "our DFT code", "cell": {"a": 3.17, "c": 12.494}, "sites": [["W", "2c", "1/3", "2/3", 0.25], ["S", "4f", "1/3", "2/3", 0.6249]], "starting_structure": "a measured one from the Crystallography Open Database"}, "defect_in_r²SCAN+rVV10": {"supercell_vectors_Å": [[9.511, 0.0, 0.0], [4.756, 8.237, 0.0], [0.0, 0.0, 12.494]], "the_16_nearest_atoms_from_the_guest_by_charge_Å": {"-1": [["S", -1.61, -0.93, 1.57], ["S", -1.61, -0.92, -1.58], ["S", 1.62, -0.92, 1.57], ["S", 1.62, -0.92, -1.58], ["S", 0.01, 1.87, 1.57], ["S", 0.01, 1.87, -1.57], ["W", -1.58, 2.75, 0.0], ["W", 1.59, -2.75, 0.0], ["W", -1.59, -2.75, 0.0], ["W", -3.18, 0.0, 0.0], ["W", 1.59, 2.76, 0.0], ["W", 3.18, 0.0, 0.0], ["S", 0.01, -3.66, 1.55], ["S", 0.01, -3.65, -1.55], ["S", -3.16, 1.84, 1.55], ["S", -3.16, 1.84, -1.56]]}}}, "notes": {"on all the methods": ["Charges from +1 to −1 were calculated, in a supercell of 54 atoms whose images lie 9.5 Å apart. There, at one mean-value k-point, away from Γ, VASP relaxed 23 defect structures with PBEsol, and then, with r²SCAN+rVV10, the best at each charge that the defect held. A relaxation stops, often at its first step in the second functional, once it is predicted to gain under 4 meV more in the first or 8 meV in the second (16 after its first step), and that gain is counted. One that runs out of steps may have up to 50 meV left. The size correction (after Kumagai and Oba) uses a static permittivity of 5.4 to 13.3 by axis. That correction takes the crystal as uniform, and served for the search's comparisons of sites, structures and spins in PBEsol and r²SCAN+rVV10, and for relaxation energies. For the formation energies and levels it was then replaced, in each functional and supercell, by a like correction for a Gaussian charge in a stack of dielectric slabs, one for each layer, with 0.8 Å of vacuum between them and the same overall permittivities. That includes a dipole across the nearest gap between layers, whose size was matched to the far atoms' potentials. None of the tests against measurements used the slabs. Of the structures in PBEsol, 12 began from random distortions, at charges of +1, 0 and −1. Where PBEsol left other forms near the best there, the lowest few were relaxed in r²SCAN+rVV10 too. That stage found no clearly lower state that is counted.", "Only the nearest neighbours are listed, so longer bonds may be left out.", "Every value leaves out spin–orbit coupling, which in r²SCAN+rVV10 narrows the host's gap by 0.05 eV (4%). It is strong in the 5d shell of Ta, so any level or spin that involves that shell is less sure.", "The host was relaxed with its symmetry kept. On a coarser k-mesh that both codes took, VASP's gap with the supercell's PAW files differs from our DFT code's in HSE06 by +0.033 eV (+2.1%), and in DD-RSH-CAM by +0.042 eV (+2.6%). The conduction-band bottom is set by our DFT code's gap, so depths below it from VASP's cells would change by as much against VASP's own.", "DD-RSH-CAM's share of exact exchange comes from the electronic permittivity in r²SCAN, and wasn't made self-consistent. Fitted to the screening in the random-phase approximation on r²SCAN's bands, its inverse range is 1.40 Å⁻¹.", "The search can still miss a lower structure. In 91 settled defects of a random sample, twelve further random starting structures at each charge that they held lowered the least energy at some Fermi level by over 0.1 eV in 11, in r²SCAN's first supercell. The median of those falls was 0.4 eV (17% of the gap), and the largest 1.9 eV. Counting unstable charges too, 27 of 424 states fell by over 0.1 eV. This record's values include no such further random structures.", "To scale any error here, 0.1 eV is 6.3% of this crystal's gap in HSE06. The tests and other runs of ours that the methods' notes cite mostly used earlier builds of the programs."], "on r²SCAN+rVV10": ["Aligned by the mean electrostatic potential, HSE06's valence-band top lies 0.25 eV below r²SCAN+rVV10's, and its conduction-band bottom 0.19 eV above r²SCAN+rVV10's, whose gap is 1.15 eV with the supercell's settings. Unless it is said below, a deep level stays put while those edges move, so its depth changes by that edge's shift.", "With r²SCAN+rVV10, VASP also relaxed the states that are stable or nearly so in a larger supercell, of 114 atoms whose images lie 13.8 Å apart, and corrected them likewise. That changed their energies by −0.06 eV at 0 and −0.01 eV at −1. In that cell they and the perfect crystal were last relaxed with four k-points in place of one, which by itself changed their energies by up to 0.01 eV, except that a state with a trapped or a widely spread carrier kept one, and takes that change from a state without it. The results include those changes, while the structures are the first cell's. Any other charge takes the change of the nearest one that was repeated. Counting from the valence-band top, the first cell alone gave (0/−1) shallow, about 0.094 eV from the valence-band top by a hydrogen-like model.", "The level (0/−1) is shallow: no deeper state of its hole was found by a search that began in PBEsol, and a hydrogen-like model with a calculated band mass of 0.67 free-electron masses binds it by roughly 0.094 eV.", "At a charge of −1, it has 6 S at 2.44 Å, where W had 6 S at 2.41 Å.", "Each layer's mean position in its plane was held, since in a supercell one defect can make whole layers slide, as it couldn't in a large crystal. Where Ta has a partly filled d or f shell, its levels are less sure, since r²SCAN misplaces such a shell.", "With the Fermi level at the valence-band top, the formation energy is 0.60 eV at a charge of +1. By these runs that charge is never stable, and in a larger cell the defect may not keep it.", "With the Fermi level less than 1.42 eV below the conduction-band bottom its energy is below zero, so it would form until it had pushed the Fermi level back.", "The chemical potentials rest on energies at 0 K in r²SCAN+rVV10, by our DFT code, of the elements, the host and any competing phases, each relaxed within its symmetry and searched for lower magnetic states in small cells. Those phases were picked from lists of known and predicted crystals by earlier calculations and learned potentials' estimates, so one may have been missed. Unmeasured cells that seem to be only the host with a little of the guest weren't counted.", "The formation energy depends only on the difference between the two chemical potentials, and other pairs may give the same."], "on HSE06": ["Our DFT code then relaxed the perfect cell and three of the defect's structures in HSE06, on the same lattice but without dispersion forces. The perfect cell's atoms moved by up to 0.01 Å, which gained 0.04 eV, and the defect's structures were given the same moves beforehand. The valence-band top and the gap of 1.59 eV are HSE06's by our DFT code for the crystal's own cell, whose atoms were relaxed likewise, but on a k-mesh and with its symmetry kept. That widened the gap by 0.01 eV.", "At each structure's end our DFT code searched for a lower electronic state, with the net spin free. The atoms were held in that search, so it can miss a state that is lower only once they have moved. For the states that count it found none more than 0.03 eV lower.", "With r²SCAN+rVV10, VASP also relaxed the states that are stable or nearly so in a larger supercell, of 114 atoms whose images lie 13.8 Å apart, and corrected them likewise. That changed their energies by −0.06 eV at 0 and −0.01 eV at −1. In that cell they and the perfect crystal were last relaxed with four k-points in place of one, which by itself changed their energies by up to 0.01 eV, except that a state with a trapped or a widely spread carrier kept one, and takes that change from a state without it. HSE06 wasn't run in that cell, and its energies at those charges are given the same changes. Any other charge takes the change of the nearest one that was repeated.", "As the Fermi level rises through the gap, the defect's charge goes from 0 to −1. (0/−1) is shallow: no deeper state of its hole was found, and a hydrogen-like model with a calculated band mass of 0.67 free-electron masses binds it by roughly 0.094 eV. No positive state was found to be stable in the gap (though the crossing (+1/−1) lies only 0.15 eV inside the valence band).", "Counting from the valence-band top, the study from r²SCAN+rVV10's energies, in HSE06's gap of 1.58 eV on r²SCAN's structure, has (0/−1) shallow, about 0.094 eV from the valence-band top by a hydrogen-like model.", "At a charge of −1, it has 6 S at 2.43 Å, where W had 6 S at 2.40 Å.", "The defect's own relaxation in HSE06 gained 0.00 eV at +1, 0.00 eV at 0 and 0.00 eV at −1.", "Each layer's mean position in its plane was held, since in a supercell one defect can make whole layers slide, as it couldn't in a large crystal. Where Ta has a partly filled d or f shell, its levels are less sure, since its starting structures and spins come from semilocal functionals, and a hybrid too can misplace such a shell.", "A shallow level's depth isn't the hybrid's own, since the model takes the mass and permittivity that the study in r²SCAN used."], "on DD-RSH-CAM": ["Our DFT code then relaxed the perfect cell and three of the defect's structures in DD-RSH-CAM, on the same lattice but without dispersion forces. The perfect cell's atoms moved by up to 0.01 Å, which gained 0.03 eV, and the defect's structures were given the same moves beforehand. The valence-band top and the gap of 1.62 eV are DD-RSH-CAM's by our DFT code for the crystal's own cell, whose atoms were relaxed likewise, but on a k-mesh and with its symmetry kept. That widened the gap by 0.01 eV. DD-RSH-CAM's share of exact exchange falls from 100% at short range to 9% at long range, which is the inverse of the crystal's electronic permittivity, and is half way between at 0.3 Å. Where a band edge is made of d levels whose shell isn't full, DD-RSH-CAM's gap can be far too wide: by 1 to 3 eV in the monoxides from MnO to NiO (Liu et al., 2020, J. Phys.: Condens. Matter 32, 015502). In our tests it is 0.7 eV too wide in TiO₂, whose shell is empty, and in LiCoO₂, whose cobalt has no moment, it is 6.5 eV where HSE06 gives 4.2.", "A carrier is widely spread in the hybrid. In so small a cell such a hole's exchange with itself and the size correction tend to make its level too deep, and it may really be shallow.", "At each structure's end our DFT code searched for a lower electronic state, with the net spin free. The atoms were held in that search, so it can miss a state that is lower only once they have moved. For the states that count it found none more than 0.03 eV lower.", "With r²SCAN+rVV10, VASP also relaxed the states that are stable or nearly so in a larger supercell, of 114 atoms whose images lie 13.8 Å apart, and corrected them likewise. That changed their energies by −0.06 eV at 0 and −0.01 eV at −1. In that cell they and the perfect crystal were last relaxed with four k-points in place of one, which by itself changed their energies by up to 0.01 eV, except that a state with a trapped or a widely spread carrier kept one, and takes that change from a state without it. DD-RSH-CAM wasn't run in that cell, and its energies at those charges are given the same changes. Any other charge takes the change of the nearest one that was repeated.", "As the Fermi level rises through the gap, the defect's charge goes from 0 to −1. (0/−1) lies 0.10 eV above the valence-band top and 1.52 eV below the conduction-band bottom. No positive state was found to be stable in the gap (though the crossing (+1/0) lies only 0.26 eV inside the valence band).", "Counting from the valence-band top, the study from r²SCAN+rVV10's energies, in HSE06's gap of 1.6 eV, has (0/−1) shallow, about 0.094 eV from the valence-band top by a hydrogen-like model.", "At a charge of 0, with one unpaired electron, it has 6 S at 2.43 Å, where W had 6 S at 2.40 Å. At a charge of −1, it has 6 S at 2.44 Å, where W had 6 S at 2.40 Å.", "The defect's own relaxation in DD-RSH-CAM gained 0.00 eV at +1, 0.00 eV at 0 and 0.00 eV at −1. At a charge of 0 a carrier has a wide orbital, which in so small a cell gains up to 0.18 eV too much by exchange with itself, so it may be bound that much less.", "Each layer's mean position in its plane was held, since in a supercell one defect can make whole layers slide, as it couldn't in a large crystal. Where Ta has a partly filled d or f shell, its levels are less sure, since its starting structures and spins come from semilocal functionals, and a hybrid too can misplace such a shell."]}, "run_times": ["HSE06 single point, with a search for lower states, in our DFT code (54 atoms): 169 s on 8 vCPUs (AMD EPYC).", "HSE06 relaxation, with a search for lower states, in our DFT code (54 atoms): 97 s on 8 vCPUs (AMD EPYC).", "HSE06 band edges of the host in our DFT code (6 atoms): 5 s on 16 vCPUs (AMD EPYC).", "HSE06 relaxation of the host's own cell in our DFT code (6 atoms): 15 s on 8 vCPUs (AMD EPYC).", "HSE06 band edges of the host in our DFT code (6 atoms): 19 s on 8 vCPUs (AMD EPYC).", "HSE06 relaxation, with a search for lower states, in our DFT code, 3 runs (54 atoms): 20 to 24 s each on one H200.", "DD-RSH-CAM single point, with a search for lower states, in our DFT code (54 atoms): 373 s on 8 vCPUs (AMD EPYC).", "DD-RSH-CAM relaxation, with a search for lower states, in our DFT code (54 atoms): 121 s on 8 vCPUs (AMD EPYC).", "DD-RSH-CAM band edges of the host in our DFT code (6 atoms): 8 s on 16 vCPUs (AMD EPYC).", "DD-RSH-CAM relaxation of the host's own cell in our DFT code (6 atoms): 13 s on 8 vCPUs (AMD EPYC).", "DD-RSH-CAM band edges of the host in our DFT code (6 atoms): 12 s on 8 vCPUs (AMD EPYC).", "DD-RSH-CAM relaxation, with a search for lower states, in our DFT code, 3 runs (54 atoms): 34 to 47 s each on one H200.", "HSE06 single point of a reference in our DFT code, 2 runs (1 atoms): 14 to 22 s each on 8 vCPUs (AMD EPYC, Intel Xeon).", "r²SCAN+rVV10 single point, with a search for lower states, in our DFT code, 2 runs (54 atoms): 24 to 76 s each on 8 vCPUs (AMD EPYC, Intel Xeon).", "r²SCAN+rVV10 single point of a reference in our DFT code, 2 runs (1 atoms): 5 to 6 s each on 8 vCPUs (Intel Xeon)."]}